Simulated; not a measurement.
{"formula": "CdSe", "space_group": "P6_3mc", "property": "relaxed structure and ground state", "method": {"name": "r²SCAN0", "program": "dft", "in_general": "The crystal is relaxed with density functional theory in a plane-wave PAW code, using r²SCAN0, a hybrid of r²SCAN with a quarter of exact exchange, with spin. DFT starts from a learned potential's guess (PET-MAD or PET-OMat) where that lies near the starting structure, and from the starting structure too where the guess goes far. A few collinear magnetic orders are tried wherever a moment survives, and the relaxation keeps the starting symmetry unless such an order lowers it. All this is at 0 K, for perfectly ordered crystals, without zero-point energy, spin–orbit coupling, a Hubbard U or long-range dispersion forces. Here r²SCAN relaxes each crystal first and searches its magnetic orders. r²SCAN0 then relaxes it again on a coarser k-mesh, and its energy is corrected to the usual mesh by the change that r²SCAN shows between the two. In HSE06, where we tested it, that leaves an error of about 2 meV per atom in an insulator, and up to 20 in a metal. Where both functionals give a crystal no moments and a gap of over 0.15 eV, and r²SCAN shows that the coarser mesh displaces its structure, that is corrected in the same way.", "caveats": ["r²SCAN0 is meant for wide gaps. In our tests, those that it put under 5 eV were 0.8 eV too wide on average."]}, "structure": {"cell": {"a": 4.326, "c": 7.044}, "sites": [["Cd", "2b", "1/3", "2/3", 0], ["Se", "2b", "1/3", "2/3", 0.3762]], "relaxed_in": "r²SCAN0", "starting_structure": "a measured one from the Crystallography Open Database", "before_relaxation": {"space_group": "P6_3mc", "cell": {"a": 4.299, "c": 7.01}, "sites": [["Cd", "2b", "1/3", "2/3", 0], ["Se", "2b", "1/3", "2/3", 0.3768]]}}, "values": {"volume_Å3_per_atom": 28.54, "density_g_per_cm3": 5.57, "formation_energy_eV_per_atom": -0.865, "band_gap_eV": 2.47, "least_direct_gap_eV": 2.47, "magnetic_order": "none"}, "measured": ["Measured at an unlisted temperature: a = 4.299 Å and c = 7.010 Å (Freeman et al., Acta Crystallographica A, 1977; COD 9016056). The relaxed volume is 1.8% larger. In the measured cell, the relaxed fractional coordinates put every atom within 0.01 Å of its measured place."], "notes_on_the_results": {"notes": ["Relaxed CdSe: space group P6_3mc, 4 atoms in the primitive cell, 28.54 Å³ per atom, 5.57 g/cm³", "Neighbours: Cd has 4 Se at 2.65 Å [CdSe₄ tetrahedron]. Se has 4 Cd at 2.65 Å.", "Formation energy: −0.865 eV per atom, from hcp Cd (space group P6_3/mmc) and trigonal Se (space group P3_121).", "Magnetism: no moments.", "r²SCAN had relaxed the crystal to 28.88 Å³ per atom.", "Band gap (r²SCAN0): 2.47 eV, direct, at Γ. On this structure r²SCAN's gap is 1.13 eV, and direct. r²SCAN0 is meant for wide gaps. In our tests, those that it put under 5 eV were 0.8 eV too wide on average."]}, "run_times": {"this_calculation": ["r²SCAN single point, 4 runs (4 atoms): from 2 s (75 k-points) to 11 s (108 k-points, spin-polarised) on 4 vCPUs (Intel Xeon), summing to 25 s.", "r²SCAN relaxation (4 atoms, 108 k-points, 3 steps): 9 s on 4 vCPUs (Intel Xeon).", "r²SCAN0 relaxation (4 atoms, 75 k-points, 4 steps): 36 s on 16 vCPUs (Intel Xeon).", "r²SCAN single point with band energies, 2 runs (4 atoms, 108 k-points): 3 s (bands at 3 k-points) and 19 s (bands at 64 k-points) on 4 vCPUs (Intel Xeon).", "r²SCAN0 single point (4 atoms, 196 k-points): 15 s on 16 vCPUs (Intel Xeon).", "Together these used 17 vCPU-minutes."]}}